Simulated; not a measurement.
{"formula": "MgS", "space_group": "P6_3mc", "property": "Bader charges", "method": {"name": "r²SCAN, with Bader's analysis of the density", "program": "our DFT code", "known_error": "In our tests on over 100 crystals, our DFT code's and VASP's mean charges of an element differed by 0.01 e in the median, and by about 0.3 e at most, in perchlorates, where our DFT code's match a calculation with all the electrons."}, "notes": ["A Bader charge is not an oxidation state: in a salt it's usually smaller, and in an alloy it also counts how the atoms share the space.", "Our own script averages the atoms' charges, and gives any maximum of the density on a bond between two like atoms of a non-metal or metalloid to those atoms.", "The remaining notes are on the crystal's structure and ground state.", "The gap in r²SCAN is typically 20 to 30% too narrow, by our tests."], "values": {"mean_charges_e": {"Mg": 1.68, "S": -1.68}, "mean_basin_volumes_Å3": {"Mg": 6.3, "S": 39.0}}, "structure": {"cell": {"a": 4.029, "c": 6.455}, "sites": [["Mg", "2b", "1/3", "2/3", 0], ["S", "2b", "1/3", "2/3", 0.3806]], "relaxed_in": "r²SCAN", "starting_structure": "a calculated one from the Open Quantum Materials Database"}, "ground_state": {"method": "r²SCAN", "program": "our DFT code", "energy_above_hull_meV_per_atom": 23, "magnetic_order": "none"}, "notes_on_the_results": {"notes": ["The remaining notes are on the crystal's structure and ground state.", "The crystal lies 23 meV per atom above another structure of this formula, a measured one (COD 9008672) in space group Fm-3m."]}, "run_times": {"this_property": ["Our DFT code, r²SCAN single point with Bader charges (4 atoms, 486 k-points): 5 s on 4 vCPUs (AMD EPYC)."]}}